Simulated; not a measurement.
{"formula": "Cs2ReO3Cl3", "space_group": "Pnma", "property": "relaxed structure and formation energy", "method": {"name": "r²SCAN+rVV10", "program": "dft"}, "notes": ["A learned potential took the relaxation's first steps, and DFT finished it. No distortion of lower symmetry was looked for, except any that an order of spins or orbitals brings, so the crystal may be unstable against one.", "The values with spin–orbit coupling rest on a further run, with no atom moved. All the others leave it out.", "The hull is built from a list of measured and predicted phases of these elements, in the same method. Most of those were relaxed by a learned potential and then loosely by DFT, which in a few left the potential's cell as it was.", "In our tests the cohesive energies of 22 transition metals missed by 0.4 eV per atom on average, and a compound carries its elements' errors in proportion.", "A label such as Cs1 counts that element's sites, in the structure's order.", "The formation energy is relative to bcc Cs, hcp Re, O₂ molecules and Cl₂ molecules.", "Our list of phases has no other structure of this formula, so none was compared.", "The gap in r²SCAN+rVV10 is typically 20 to 30% too narrow, by our tests."], "structure": {"cell": {"a": 10.477, "b": 6.896, "c": 12.474}, "sites": [["Cs", "4c", 0.0365, 0.25, 0.1783], ["Cs", "4c", 0.3406, 0.25, 0.9086], ["Re", "4c", 0.3136, 0.25, 0.5658], ["O", "4c", 0.4174, 0.25, 0.6723], ["O", "8d", 0.1356, 0.5541, 0.9915], ["Cl", "4c", 0.118, 0.25, 0.4447], ["Cl", "8d", 0.1767, 0.0164, 0.6691]], "relaxed_in": "r²SCAN+rVV10", "before_relaxation": {"source": "a calculated one from the Materials Project", "space_group": "Pnma", "cell": {"a": 10.816, "b": 7.19, "c": 12.868}, "sites": [["Cs", "4c", 0.0332, 0.25, 0.1819], ["Cs", "4c", 0.3446, 0.25, 0.9109], ["Re", "4c", 0.3123, 0.25, 0.5668], ["O", "4c", 0.4125, 0.25, 0.6731], ["O", "8d", 0.1353, 0.5602, 0.9937], ["Cl", "4c", 0.1232, 0.25, 0.4459], ["Cl", "8d", 0.179, 0.0204, 0.6672]]}}, "values": {"formation_energy_eV_per_atom": -1.913, "energy_above_hull_meV_per_atom": 0, "cohesive_energy_eV_per_atom": 4.36, "band_gap_eV": 2.66, "gap_is_direct": true, "least_direct_gap_eV": 2.66, "density_g_per_cm3": 4.47, "volume_Å3_per_atom": 25.03, "magnetic_order": "none", "formation_energy_with_spin_orbit_eV_per_atom": -1.905, "band_gap_with_spin_orbit_eV": 2.57, "least_direct_gap_with_spin_orbit_eV": 2.57, "dimensions_of_bonding": 3, "is_polar": false, "nearest_neighbours_Å": {"Re–O": 1.72, "Re–Cl": 2.51, "Cs–O": 3.06}, "neighbours": {"Cs1": "6 O (2 at 3.09, 2 at 3.30 and 2 at 3.48 Å) and 5 Cl (1 at 3.43, 2 at 3.46 and 2 at 3.52 Å)", "Cs2": "3 O (1 at 3.06 and 2 at 3.17 Å) and 9 Cl at 3.43 to 3.99 Å [distorted CsO₃Cl₉ anticuboctahedron]", "Re": "3 O at 1.72 Å and 3 Cl (2 at 2.51 and 1 at 2.55 Å) [ReO₃Cl₃ octahedron, uneven bonds, angles 80 to 103°]", "O1": "1 Re at 1.72 Å and 3 Cs (1 at 3.06 and 2 at 3.48 Å)", "O2": "1 Re at 1.72 Å and 3 Cs (1 at 3.09, 1 at 3.17 and 1 at 3.30 Å)", "Cl1": "1 Re at 2.55 Å and 4 Cs (2 at 3.43 and 2 at 3.50 Å)", "Cl2": "1 Re at 2.51 Å and 5 Cs at 3.46 to 3.99 Å"}, "shortest_distances_of_other_pairs_Å": {"Cs–Re": 3.84}, "lowest_mixture_of_other_formulas": [{"formula": "CsReO4", "space_group": "Pnma", "share_of_atoms": 0.5, "formation_energy_eV_per_atom": -2.069, "structure_is_from": "the Materials Project"}, {"formula": "Cs2ReCl6", "space_group": "Fm-3m", "share_of_atoms": 0.25, "formation_energy_eV_per_atom": -1.718, "structure_is_from": "the Materials Project"}, {"formula": "CsCl3", "space_group": "Pnma", "share_of_atoms": 0.167, "formation_energy_eV_per_atom": -1.332, "structure_is_by_analogy": true}, {"formula": "CsCl", "space_group": "Pm-3m", "share_of_atoms": 0.083, "formation_energy_eV_per_atom": -2.341, "structure_is_from": "the Materials Project"}], "energy_above_that_mixture_meV_per_atom": -32}, "notes_on_the_results": {"notes": ["The relaxed crystal is itself among the listed phases, one from the Materials Project, and the Materials Project or the COD lists a sample in its space group.", "No moments survive from a start with parallel spins.", "The band gap is direct, at the zone-boundary point k = (0.5, 0, 0.5). The conduction bands are as low at Γ, to within 0.01 eV. Here k is in the reciprocal axes of the conventional cell."], "on_the_method": {"known_error": "On compounds with a large volume per atom in our tests, it missed measured formation enthalpies by 0.06 eV per atom and volumes by 1.7% on average. Its competing phases and elements may have used any of our builds. Put on one zero, their energies agreed within 0.13 meV per atom in nine of ten, but about one magnetic run in fifty ended in another state."}}, "run_times": {"relaxation_and_ground_state": ["The learned potential PET-MAD, first guess at the structure, which DFT may not use (36 atoms): 16 s on 4 vCPUs (Intel Xeon).", "r²SCAN+rVV10 single point, 2 runs (36 atoms): 16 s (12 k-points, spin-polarised) and 19 s (54 k-points) on 16 vCPUs (AMD EPYC).", "r²SCAN+rVV10 single point (36 atoms, 12 k-points): 30 s on 4 vCPUs (AMD EPYC).", "r²SCAN+rVV10 relaxation (36 atoms, 12 k-points, 6 steps): 19 s on 16 vCPUs (AMD EPYC).", "r²SCAN+rVV10 single point with band energies, 2 runs (36 atoms, 12 k-points): 16 s (bands at 16 k-points) and 31 s (bands at 41 k-points) on 16 vCPUs (AMD EPYC).", "r²SCAN+rVV10+SOC single point with band energies (36 atoms, 12 k-points, bands at 13 k-points): 40 s on 16 vCPUs (AMD EPYC).", "Together these used 41 vCPU-minutes."]}}